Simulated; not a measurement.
{"material": "amorphous In₀.₉Er₀.₁O₁.₅ on monolayer WS₂", "family": "amorphous insulators on monolayer channels", "design": {"channel": "WS2", "host": "In", "guest": "Er", "share": 0.1, "nitrogen": 0}, "what": "one periodic stack of amorphous In₀.₉Er₀.₁O₁.₅ and monolayer WS₂, with two interfaces", "formula": "Er5In45W12H8O79S24", "method": "A stack is periodic, with one perfect trigonal prismatic sheet of 12 formula units between the two faces of a film of the insulator. The film was melted and quenched alone by the learned potential PET-MAD, with every mass set to 25 u, and four hydrogens on each face, which extra anions balance (two H₂O in an oxide). Restraints kept it within 21 Å, the anions apart, and each hydrogen on an anion near its face. That potential, with D3's dispersion, laid the sheet on the film and set the stack's height. Then r²SCAN+rVV10 relaxed its atoms for up to about eight steps at Γ, and r²SCAN at one other k-point lined up the sheet and the film's middle by the potentials at their atoms. The insulator's edges are medians over 6 cells of the glass alone, which PET-MAD quenched and r²SCAN relaxed. They are from PBE0 with 1/ε∞ of exact exchange, in one snapshot of PET-MAD's zero-point and 300 K vibrations. The sheet is cut from the 2H crystal, as r²SCAN+rVV10 relaxes that. Its edges are the free sheet's in HSE06, each moved as spin–orbit coupling moves r²SCAN's. The code is our DFT code, but for the crystal, the spin–orbit shifts and the glass's ε∞, which are VASP's.", "check_against_measurements": {"summary": "This method failed its check, against 20 barriers for holes by photoemission on MoS₂ and WS₂ of one or more layers. A change of insulator was 1.31 eV off (root mean square), where 0.5 was allowed and predicting no change gives 1.28. The values were 1.0 eV off, and the worst, one each of TiO₂ and ZnO, 2.5 eV. Three changes of channel on silica were 0.95 eV off, against 0.57. Six conduction edges by internal photoemission were from 0.4 eV too low to 1.4 eV too high. These figures are from before hydrogen was tethered to the anions in the melt. The channel's gap, which the barrier for electrons subtracts, is unchecked, as are the density, the permittivity and the bonds.", "properties": {}}, "known_limit": "Where our DFT code holds a lanthanide's 4f shell in the core, it uses pslibrary's PAW files with an added f projector. That projector was set by agreement with VASP, so a repeat in VASP isn't wholly independent.", "caveats": ["The barriers rest on the dipoles of the film's faces, which the potential and the assumed amount of hydrogen set, and the standard errors leave that out. The potential feels no long-range field, and nothing keeps a film unpolarised. So a stack's barriers are for the film's middle, between faces whose own can differ by 2 eV. An insulator that is grown on a sheet may meet it quite differently, and its screening of the sheet's gap isn't included.", "A stack has a gap if r²SCAN gives it over 0.3 eV at its one k-point. The others are averaged in, and the mean is unsound if they are the majority.", "The learned potential treated Er as Y. DFT has Er with its 4f shell in the core, so the edges leave out any 4f levels.", "By our own rule, a cell is partly crystallised if its cations' strongest Bragg peak is over half a perfect crystal's. Glassy ones have 0.15 to 0.4 of it, and some lie between.", "The hybrid's gaps of these glasses can miss those of real films by about 2 eV either way. Silica's is 9.9 eV against a measured 8.9 (Afanas'ev and Stesmans, 2000).", "The quick quench leaves defects in some films, such as molecules of water, or silicon with under four anions."], "this_stack": {"electron_barrier_ev": -0.588, "hole_barrier_ev": 1.207, "r2scan_gap_at_one_k_point_ev": 1.268}, "mean_of_all_stacks": {"electron_barrier_ev": -0.679, "hole_barrier_ev": 1.299, "percent_with_a_gap": 100.0}, "partly_crystallised": false, "strongest_bragg_peak_of_the_cations": 0.357, "closest_pair_across_without_hydrogen": {"atoms": "S–O", "angstrom": 2.75}, "hydrogens_on_no_anion": 0, "oxygens_with_two_or_more_hydrogens": 0, "quench_ps": 15.6, "structure_from_learned_potential": {"lattice_angstrom": [[10.97, 0.0, 0.0], [-5.485, 9.5, 0.0], [0.0, 0.0, 24.713]], "sites_fractional": [["W", 0.1641, 0.6988, 0.0613], ["S", 0.8287, 0.3641, 0.0002], ["S", 0.8301, 0.367, 0.1266], ["W", 0.3282, 0.031, 0.0633], ["S", 0.9958, 0.6982, 0.9979], ["S", 0.9991, 0.6991, 0.1233], ["W", 0.1628, 0.1983, 0.063], ["S", 0.8283, 0.8653, 0.9993], ["S", 0.8299, 0.8648, 0.125], ["W", 0.3281, 0.5307, 0.062], ["S", 0.9967, 0.199, 0.0001], ["S", 0.996, 0.1984, 0.1266], ["W", 0.4965, 0.8657, 0.0625], ["S", 0.1603, 0.5299, 0.9992], ["S", 0.1634, 0.5337, 0.1253], ["W", 0.4958, 0.3653, 0.0633], ["S", 0.1634, 0.0323, 0.9991], ["S", 0.1609, 0.0303, 0.126], ["W", 0.6624, 0.6974, 0.0623], ["S", 0.3298, 0.3642, 0.9995], ["S", 0.3291, 0.3663, 0.1261], ["W", 0.8296, 0.0322, 0.063], ["S", 0.4956, 0.6979, 0.9997], ["S", 0.4945, 0.6977, 0.1247], ["W", 0.6632, 0.1982, 0.0639], ["S", 0.3313, 0.8671, 0.9993], ["S", 0.3286, 0.8642, 0.1257], ["W", 0.8289, 0.5313, 0.0622], ["S", 0.4959, 0.1977, 0.0014], ["S", 0.4951, 0.1979, 0.1268], ["W", 0.9963, 0.8654, 0.0618], ["S", 0.6619, 0.5305, 0.999], ["S", 0.6637, 0.5326, 0.1256], ["W", 0.9957, 0.3649, 0.0633], ["S", 0.664, 0.0334, 0.9997], ["S", 0.6629, 0.0309, 0.1265], ["O", 0.0361, 0.4511, 0.4745], ["O", 0.9505, 0.1583, 0.3752], ["O", 0.2085, 0.8856, 0.5011], ["In", 0.4352, 0.3917, 0.4915], ["O", 0.7299, 0.8433, 0.5436], ["In", 0.9039, 0.3045, 0.4065], ["O", 0.2157, 0.282, 0.8041], ["In", 0.9714, 0.7081, 0.6011], ["O", 0.7556, 0.5704, 0.7551], ["O", 0.2274, 0.0068, 0.2496], ["O", 0.9549, 0.8985, 0.782], ["In", 0.4671, 0.6952, 0.7092], ["In", 0.9063, 0.4812, 0.7553], ["O", 0.9602, 0.0207, 0.8838], ["In", 0.4439, 0.4983, 0.3758], ["O", 0.6082, 0.3395, 0.5014], ["Er", 0.044, 0.8159, 0.8474], ["In", 0.1944, 0.4065, 0.7421], ["In", 0.6621, 0.6534, 0.5856], ["In", 0.3236, 0.9055, 0.2873], ["In", 0.5573, 0.3943, 0.731], ["In", 0.7211, 0.5106, 0.843], ["O", 0.6232, 0.699, 0.2245], ["In", 0.361, 0.8219, 0.8077], ["O", 0.2741, 0.3963, 0.4364], ["In", 0.3496, 0.1988, 0.3018], ["O", 0.2209, 0.0434, 0.3641], ["O", 0.0418, 0.4126, 0.7913], ["In", 0.0393, 0.2279, 0.8533], ["O", 0.4741, 0.3288, 0.3717], ["In", 0.8195, 0.7748, 0.7182], ["O", 0.6541, 0.7859, 0.7557], ["O", 0.0446, 0.9262, 0.5779], ["O", 0.6739, 0.9035, 0.426], ["In", 0.0161, 0.201, 0.29], ["O", 0.024, 0.127, 0.5011], ["O", 0.7748, 0.445, 0.287], ["In", 0.6788, 0.9509, 0.6096], ["O", 0.3422, 0.6948, 0.4859], ["O", 0.2563, 0.2035, 0.6119], ["O", 0.8483, 0.9695, 0.665], ["In", 0.5985, 0.1307, 0.5226], ["O", 0.1764, 0.7313, 0.6094], ["O", 0.4871, 0.3945, 0.255], ["O", 0.4911, 0.1179, 0.2884], ["In", 0.3217, 0.8171, 0.5468], ["O", 0.3587, 0.7529, 0.2496], ["O", 0.0564, 0.4862, 0.3618], ["In", 0.854, 0.1271, 0.7181], ["O", 0.5045, 0.4095, 0.8232], ["O", 0.2173, 0.7336, 0.8818], ["O", 0.5389, 0.9178, 0.5412], ["O", 0.2288, 0.038, 0.8401], ["In", 0.7596, 0.2955, 0.6354], ["O", 0.3983, 0.8688, 0.7155], ["O", 0.9356, 0.5696, 0.8405], ["O", 0.9053, 0.2894, 0.8901], ["O", 0.8096, 0.716, 0.8702], ["O", 0.8765, 0.7326, 0.3297], ["In", 0.2823, 0.9655, 0.4251], ["In", 0.4401, 0.1741, 0.831], ["In", 0.2195, 0.5552, 0.4265], ["O", 0.205, 0.4301, 0.8908], ["O", 0.1281, 0.4064, 0.2401], ["O", 0.3458, 0.6112, 0.3511], ["In", 0.0254, 0.8658, 0.2716], ["In", 0.5587, 0.7662, 0.4846], ["O", 0.6607, 0.0799, 0.6759], ["O", 0.832, 0.0932, 0.8018], ["O", 0.9175, 0.3373, 0.6919], ["O", 0.8764, 0.6975, 0.219], ["In", 0.1854, 0.7961, 0.7004], ["In", 0.0692, 0.5053, 0.871], ["O", 0.9339, 0.986, 0.2848], ["O", 0.6131, 0.6586, 0.3332], ["O", 0.1186, 0.3711, 0.5898], ["O", 0.3539, 0.8682, 0.3695], ["O", 0.5537, 0.7403, 0.6332], ["O", 0.2163, 0.2758, 0.3248], ["O", 0.1624, 0.7807, 0.7836], ["O", 0.7991, 0.6769, 0.6461], ["O", 0.3476, 0.6231, 0.7844], ["O", 0.7082, 0.208, 0.3666], ["O", 0.0005, 0.6123, 0.688], ["O", 0.8422, 0.6718, 0.5321], ["In", 0.2578, 0.0708, 0.5511], ["In", 0.5257, 0.7557, 0.2868], ["In", 0.3147, 0.4122, 0.6248], ["O", 0.5132, 0.0223, 0.8354], ["O", 0.1403, 0.958, 0.6912], ["In", 0.7043, 0.2262, 0.2808], ["O", 0.9734, 0.9211, 0.4257], ["Er", 0.8447, 0.4846, 0.4983], ["In", 0.7285, 0.1913, 0.8406], ["O", 0.6202, 0.2916, 0.8863], ["In", 0.1931, 0.5761, 0.2909], ["In", 0.9291, 0.5803, 0.3431], ["O", 0.4683, 0.4895, 0.5663], ["O", 0.7785, 0.1639, 0.5786], ["In", 0.3835, 0.5021, 0.8437], ["Er", 0.8147, 0.8891, 0.3626], ["O", 0.8698, 0.2305, 0.2462], ["In", 0.0746, 0.5049, 0.6335], ["O", 0.4, 0.1695, 0.7453], ["In", 0.5725, 0.9878, 0.3834], ["O", 0.5015, 0.0796, 0.4452], ["O", 0.8169, 0.4745, 0.4121], ["Er", 0.139, 0.161, 0.4129], ["In", 0.6098, 0.2945, 0.4138], ["Er", 0.7572, 0.8625, 0.834], ["O", 0.7907, 0.2467, 0.4804], ["O", 0.4191, 0.0464, 0.5907], ["O", 0.4204, 0.4625, 0.7041], ["In", 0.0608, 0.0627, 0.6419], ["O", 0.3068, 0.1751, 0.4784], ["O", 0.2538, 0.5453, 0.676], ["In", 0.6924, 0.5774, 0.2725], ["O", 0.1057, 0.7117, 0.2914], ["O", 0.5887, 0.3023, 0.6617], ["O", 0.5323, 0.7152, 0.8713], ["O", 0.8979, 0.4738, 0.5866], ["O", 0.7028, 0.3212, 0.7858], ["O", 0.6585, 0.952, 0.3147], ["O", 0.5569, 0.586, 0.4532], ["In", 0.1686, 0.0835, 0.7624], ["In", 0.4648, 0.0807, 0.6787], ["In", 0.9222, 0.9025, 0.5045], ["In", 0.9709, 0.2674, 0.528], ["O", 0.0801, 0.1923, 0.711], ["H", 0.0292, 0.3736, 0.2294], ["H", 0.7055, 0.781, 0.2107], ["H", 0.9146, 0.635, 0.219], ["H", 0.4336, 0.4164, 0.2299], ["H", 0.2657, 0.7588, 0.9163], ["H", 0.5284, 0.7171, 0.9104], ["H", 0.9663, 0.0206, 0.9227], ["H", 0.5981, 0.2722, 0.9245]]}, "structure_after_r2scan": {"lattice_angstrom": [[10.97, 0.0, 0.0], [-5.485, 9.5, 0.0], [0.0, 0.0, 24.713]], "sites_fractional": [["W", 0.1797, 0.7377, 0.0623], ["S", 0.8447, 0.4035, 0.0001], ["S", 0.8459, 0.4053, 0.1277], ["W", 0.3434, 0.0695, 0.0643], ["S", 0.0121, 0.7381, 0.9989], ["S", 0.0154, 0.7382, 0.1253], ["W", 0.1782, 0.2373, 0.0639], ["S", 0.8436, 0.9033, 0.0009], ["S", 0.8446, 0.9028, 0.1274], ["W", 0.3439, 0.5699, 0.0632], ["S", 0.0119, 0.2364, 0.0005], ["S", 0.0115, 0.2371, 0.1276], ["W", 0.5121, 0.9054, 0.0633], ["S", 0.1767, 0.5686, 0.9996], ["S", 0.1783, 0.5716, 0.1267], ["W", 0.5116, 0.4045, 0.0643], ["S", 0.1785, 0.0713, 0.0001], ["S", 0.1773, 0.0703, 0.1277], ["W", 0.6776, 0.736, 0.0638], ["S", 0.3456, 0.4034, 0.0002], ["S", 0.3447, 0.405, 0.1276], ["W", 0.8449, 0.0708, 0.0641], ["S", 0.5114, 0.7375, 0.0004], ["S", 0.5099, 0.7376, 0.1262], ["W", 0.679, 0.2375, 0.0644], ["S", 0.3466, 0.9061, 0.9996], ["S", 0.3446, 0.903, 0.1272], ["W", 0.8455, 0.5708, 0.0631], ["S", 0.5103, 0.2367, 0.0023], ["S", 0.511, 0.2367, 0.128], ["W", 0.0121, 0.9043, 0.0634], ["S", 0.6773, 0.5694, 0.9998], ["S", 0.6794, 0.5702, 0.1268], ["W", 0.0112, 0.4033, 0.0637], ["S", 0.6798, 0.0722, 0.0001], ["S", 0.6782, 0.0703, 0.1279], ["O", 0.0281, 0.4409, 0.4763], ["O", 0.9467, 0.1485, 0.3771], ["O", 0.2011, 0.873, 0.4996], ["In", 0.427, 0.3783, 0.4905], ["O", 0.7247, 0.829, 0.5432], ["In", 0.8964, 0.2933, 0.4067], ["O", 0.2155, 0.2731, 0.8049], ["In", 0.9658, 0.6922, 0.5992], ["O", 0.7499, 0.5605, 0.7542], ["O", 0.2204, 0.9972, 0.2489], ["O", 0.9568, 0.8878, 0.7769], ["In", 0.4619, 0.687, 0.7093], ["In", 0.9049, 0.4711, 0.7546], ["O", 0.9579, 0.013, 0.8807], ["In", 0.4263, 0.4774, 0.3735], ["O", 0.6019, 0.3268, 0.5022], ["Er", 0.0421, 0.8063, 0.8424], ["In", 0.1952, 0.396, 0.7422], ["In", 0.6571, 0.6384, 0.584], ["In", 0.3197, 0.8975, 0.2858], ["In", 0.5542, 0.3838, 0.731], ["In", 0.7203, 0.5051, 0.8421], ["O", 0.6152, 0.6903, 0.2255], ["In", 0.3595, 0.8168, 0.8067], ["O", 0.2615, 0.3798, 0.4373], ["In", 0.3436, 0.1882, 0.301], ["O", 0.2123, 0.033, 0.3631], ["O", 0.0419, 0.4038, 0.7906], ["In", 0.0384, 0.2218, 0.8529], ["O", 0.4697, 0.316, 0.3707], ["In", 0.8084, 0.7604, 0.7159], ["O", 0.6507, 0.7782, 0.7555], ["O", 0.0401, 0.9116, 0.5786], ["O", 0.6723, 0.8933, 0.427], ["In", 0.0142, 0.1959, 0.2925], ["O", 0.0206, 0.1129, 0.5015], ["O", 0.7679, 0.4354, 0.2873], ["In", 0.6742, 0.9371, 0.6094], ["O", 0.3368, 0.6855, 0.4841], ["O", 0.252, 0.1944, 0.6088], ["O", 0.8483, 0.9583, 0.6642], ["In", 0.592, 0.1162, 0.5231], ["O", 0.1709, 0.7153, 0.6078], ["O", 0.4789, 0.3844, 0.2543], ["O", 0.4864, 0.1094, 0.2855], ["In", 0.316, 0.8061, 0.5452], ["O", 0.3522, 0.7428, 0.2494], ["O", 0.0473, 0.474, 0.3621], ["In", 0.8494, 0.1139, 0.7171], ["O", 0.5029, 0.4042, 0.8254], ["O", 0.2146, 0.7291, 0.8804], ["O", 0.5334, 0.9027, 0.5417], ["O", 0.2253, 0.0246, 0.8399], ["In", 0.75, 0.2781, 0.6358], ["O", 0.3952, 0.8578, 0.7151], ["O", 0.9342, 0.5624, 0.8388], ["O", 0.9033, 0.2831, 0.889], ["O", 0.8144, 0.7133, 0.8674], ["O", 0.8661, 0.7209, 0.3318], ["In", 0.2771, 0.9559, 0.4237], ["In", 0.4371, 0.1676, 0.8335], ["In", 0.2098, 0.5405, 0.4271], ["O", 0.2044, 0.4261, 0.8914], ["O", 0.1274, 0.3992, 0.2411], ["O", 0.3359, 0.6002, 0.3522], ["In", 0.0207, 0.8561, 0.275], ["In", 0.5527, 0.7521, 0.4838], ["O", 0.6522, 0.066, 0.6755], ["O", 0.8307, 0.0833, 0.8011], ["O", 0.9122, 0.324, 0.6914], ["O", 0.8704, 0.6915, 0.2208], ["In", 0.1821, 0.7804, 0.6984], ["In", 0.0683, 0.4995, 0.8696], ["O", 0.9342, 0.9809, 0.2887], ["O", 0.6015, 0.643, 0.3343], ["O", 0.1135, 0.3582, 0.5894], ["O", 0.3516, 0.8624, 0.3678], ["O", 0.5541, 0.727, 0.6344], ["O", 0.217, 0.2728, 0.3271], ["O", 0.158, 0.7666, 0.7814], ["O", 0.7946, 0.6627, 0.6444], ["O", 0.3459, 0.6162, 0.7849], ["O", 0.7011, 0.1961, 0.3667], ["O", 0.9942, 0.6005, 0.6868], ["O", 0.8377, 0.6566, 0.5303], ["In", 0.2509, 0.0589, 0.5489], ["In", 0.5166, 0.7433, 0.2887], ["In", 0.3098, 0.4016, 0.6245], ["O", 0.5103, 0.0154, 0.836], ["O", 0.179, 0.9687, 0.6879], ["In", 0.6998, 0.2181, 0.2811], ["O", 0.9679, 0.9114, 0.4251], ["Er", 0.8357, 0.467, 0.4988], ["In", 0.7262, 0.1817, 0.8394], ["O", 0.6228, 0.2863, 0.8855], ["In", 0.1851, 0.5681, 0.292], ["In", 0.92, 0.5691, 0.3442], ["O", 0.4601, 0.4802, 0.5648], ["O", 0.7747, 0.1495, 0.5787], ["In", 0.3853, 0.5001, 0.845], ["Er", 0.8081, 0.8776, 0.3629], ["O", 0.8663, 0.2212, 0.2478], ["In", 0.0669, 0.4889, 0.6332], ["O", 0.4029, 0.1652, 0.7484], ["In", 0.5691, 0.9764, 0.3842], ["O", 0.4949, 0.0654, 0.446], ["O", 0.8105, 0.4617, 0.4134], ["Er", 0.1309, 0.1473, 0.4132], ["In", 0.6024, 0.2816, 0.4145], ["Er", 0.7602, 0.8561, 0.8315], ["O", 0.7836, 0.2333, 0.4809], ["O", 0.4133, 0.0353, 0.5882], ["O", 0.4144, 0.4501, 0.7042], ["In", 0.063, 0.0501, 0.6426], ["O", 0.3008, 0.1622, 0.4758], ["O", 0.2482, 0.5358, 0.6762], ["In", 0.6845, 0.5676, 0.2735], ["O", 0.0997, 0.7046, 0.2937], ["O", 0.5792, 0.2887, 0.6608], ["O", 0.54, 0.715, 0.8696], ["O", 0.8891, 0.4572, 0.5864], ["O", 0.7039, 0.3134, 0.7843], ["O", 0.6554, 0.9386, 0.316], ["O", 0.5459, 0.5707, 0.4518], ["In", 0.1723, 0.0772, 0.7619], ["In", 0.4485, 0.0681, 0.6776], ["In", 0.9165, 0.8876, 0.5042], ["In", 0.9656, 0.2537, 0.5275], ["O", 0.0799, 0.1805, 0.7109], ["H", 0.0293, 0.3659, 0.2294], ["H", 0.6995, 0.7742, 0.2137], ["H", 0.9087, 0.629, 0.2194], ["H", 0.4228, 0.4103, 0.2322], ["H", 0.2612, 0.7551, 0.9151], ["H", 0.5378, 0.7221, 0.9086], ["H", 0.9703, 0.0055, 0.919], ["H", 0.6039, 0.271, 0.9241]]}, "definitions": "The barrier for holes is the channel's valence edge less the insulator's, and that for electrons is the insulator's conduction edge less the channel's. By our own rule, the glass's valence edge passes over one filled level for every 20 anions, which in oxides usually puts it 0.2 to 0.7 eV under the highest, and with nitrogen can put it further. Its conduction edge passes over up to as many empty levels that are spread over fewer than ten atoms.", "run_times": ["r²SCAN and HSE06 on the channel in our DFT code, 2 runs (3 to 12 atoms): 22 to 28 s each on 16 vCPUs (AMD EPYC, Intel Xeon).", "melt, quench and vibrations of the glass with PET-MAD, 6 runs (115 atoms): 1,859 to 2,438 s each on 4 vCPUs (AMD EPYC).", "r²SCAN relaxation of the glass in our DFT code, 6 runs (115 atoms): 182 to 419 s each on 16 vCPUs (AMD EPYC).", "levels of the glass in our DFT code, once with HSE06 and twice with dielectric-dependent PBE0, 6 runs (115 atoms): 327 to 996 s each on 16 vCPUs (AMD EPYC, Intel Xeon).", "melt and quench of the film with PET-MAD, 16 runs (137 atoms): 881 to 2,602 s each on 4 vCPUs (AMD EPYC, Intel Xeon).", "relaxation of the sheet on the film with PET-MAD and D3, 16 runs (173 atoms): 223 to 581 s each on 4 vCPUs (AMD EPYC, Intel Xeon).", "r²SCAN+rVV10 relaxation of the stack in our DFT code, 16 runs (173 atoms): 62 to 186 s each on 16 vCPUs (AMD EPYC, Intel Xeon)."]}